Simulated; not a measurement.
{"formula": "AgInCr4Se8", "space_group": "F-43m", "property": "band gap", "method": {"name": "HSE06, without phonons or spin–orbit coupling", "program": "dft", "known_error": "In our tests on 44 magnetic insulators of 3d metals, HSE06 missed the measured gap, mostly an edge of absorption, by 0.7 eV on average, and was usually too wide."}, "notes": ["The least direct gap is taken within one spin.", "HSE06 can open a false gap in a magnetic chalcogenide, pnictide or intermetallic compound of V, Cr, Fe, Co or Ni that is really a metal, or make a real gap far too wide: in one of our tests three times the measured one.", "HSE06 with spin–orbit coupling isn't set up here for magnets.", "Spin–orbit coupling, which is left out, may change this gap.", "The remaining notes are on the crystal's structure and ground state.", "r²SCAN can choose the wrong magnetic order, or give one to a crystal that really has none."], "caution": "The crystal's structure or ground state is in some doubt; see the notes after the results.", "values": {"band_gap_eV": 0.67, "gap_type": "between opposite spins", "valence_top_at": "Γ", "conduction_bottom_at": "Γ", "least_direct_gap_eV": 0.79, "least_direct_gap_at": "Γ", "band_gap_with_spin_orbit_eV": null}, "structure": {"cell": {"a": 10.78}, "sites": [["Ag", "4a", 0, 0, 0], ["In", "4c", 0.25, 0.25, 0.25], ["Cr", "16e", 0.6292, 0.6292, 0.6292], ["Se", "16e", 0.389, 0.389, 0.389], ["Se", "16e", 0.8613, 0.8613, 0.8613]], "relaxed_in": "r²SCAN", "starting_structure": "a calculated one from the Materials Project"}, "ground_state": {"method": "r²SCAN", "program": "dft", "energy_above_hull_meV_per_atom": 0, "band_gap_eV": 0.33, "magnetic_order": "ferromagnetic"}, "notes_on_the_results": {"notes": ["The valence top is in the majority spin, and the conduction bottom in the other.", "The remaining notes are on the crystal's structure and ground state.", "The gap depends on the magnetic order: on the k-points of the final runs in r²SCAN, an order with opposed spins at +6.9 meV per Cr has a gap about 0.5 eV wider than the given order's."]}, "run_times": {"this_property": ["HSE06 single point with band energies (14 atoms, 3×3×3 k-mesh, bands at 4 k-points, spin-polarised): 71 s on 16 vCPUs (AMD EPYC).", "PBEsol+U single point, 6 runs (14 atoms, 2×2×2 k-mesh, spin-polarised): 5 to 21 s each on 4 vCPUs, summing to 69 s.", "PBEsol+U search for the lowest filling of the orbitals (14 atoms, 2×2×2 k-mesh, spin-polarised, light settings): 5 s on 4 vCPUs (AMD EPYC 9R45).", "HSE06 single point with band energies (14 atoms, 3×3×3 k-mesh, bands at 4 k-points, spin-polarised): 2.8 min on 16 vCPUs (Intel Xeon).", "Together these used 69 vCPU-minutes."]}}